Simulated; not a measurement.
{"formula": "CuAl3P2Se2", "space_group": "P-4m2", "property": "large polarons", "method": {"name": "r²SCAN, by Fröhlich's model and Feynman's solution of it, from the band masses, the Born charges and the vibrations at Γ", "program": "dft", "known_error": "In our tests on six simple semiconductors and halides, the electrons' coupling lay within 20% of the value that follows from measurements in five (listed by Devreese, arXiv:cond-mat/0004497) and was half of it in CuCl (whose measured phonon we took from memory), and holes, edges of d or f bands and compounds of Pb, Bi or Po weren't tested."}, "notes": ["Spin–orbit coupling is left out. Where an edge is made of the levels of Se, other than s levels, it can change that carrier's mass severalfold, and the other values change with the mass.", "Masses are in electron masses, at the polar phonons' energy from each band edge, and α is the Fröhlich coupling. The model leaves out short-range forces, which can trap a carrier whatever its α.", "The remaining notes are on the crystal's structure and ground state.", "r²SCAN puts Cu's and Ag's filled d levels too high, so such a compound's gap is typically 0.6 to 1.1 eV too narrow, and can close."], "caution": "Some of these results are doubtful; see the notes after them.", "values": {"electron_frohlich_coupling": 0.389, "electron_polaron_binding_meV": 19, "electron_polaron_mass_m_e": 0.5, "hole_frohlich_coupling": 0.587, "hole_polaron_binding_meV": 29, "hole_polaron_mass_m_e": 1.3, "mean_longitudinal_polar_phonon_meV": 50}, "structure": {"cell": {"a": 3.89, "c": 11.131}, "sites": [["Cu", "1a", 0, 0, 0], ["Al", "1d", 0, 0, 0.5], ["Al", "2f", 0.5, 0.5, 0.2558], ["P", "2g", 0, 0.5, 0.3773], ["Se", "2g", 0, 0.5, 0.8729]], "relaxed_in": "r²SCAN", "starting_structure": "a calculated one, made by putting other elements into a structure from the Materials Project or the Crystallography Open Database and relaxing it with the learned potential PET-OMat"}, "ground_state": {"method": "r²SCAN", "program": "dft", "energy_above_hull_meV_per_atom": 6, "magnetic_order": "none"}, "notes_on_the_results": {"notes": ["ε∞ is 7.16 and ε₀ is 9.19, and 1/ε∞ − 1/ε₀, as a mean over directions, is 0.0308. The longitudinal polar modes that screen most lie between 26 and 60 meV.", "Electrons, at Z: the conductivity mass is 0.45, and α uses ⟨√m⟩² = 0.60. Summed over the polar modes, α is 0.39, and with a mean phonon of 50 meV the length √(ħ/2mω) is 11.3 Å. The polaron is bound by 19.4 meV, and its mass is 0.50. With the band's anisotropy, the coupling adds to the polaron's mass, to first order, as α = 0.54 would in a round band. By direction and band, the masses run from about 0.28 to 19 or more, so one mass stands for them only roughly. Another valley at M, 0.07 eV further from the gap, is left out. At Γ the conduction bands are within 0.03 eV of this edge, which a parabola with that conductivity mass wouldn't be, so the electrons' values are rough.", "Holes, at Γ: the conductivity mass is 1.2, and α uses ⟨√m⟩² = 1.3, over 2 bands. Summed over the polar modes, α is 0.59, and with a mean phonon of 50 meV the length √(ħ/2mω) is 7.7 Å. The polaron is bound by 29.4 meV, and its mass is 1.3. With the band's anisotropy, the coupling adds to the polaron's mass, to first order, as α = 0.70 would in a round band. By direction and band, the masses run from about 0.28 to 9.9 or more, so one mass stands for them only roughly.", "Each band within 0.12 eV of an edge is calculated out to 0.4 Å⁻¹ from it, and interpolated smoothly between the calculated directions. The conductivity mass is from the carriers' mean squared speed in those bands, by Boltzmann's weights. Their kT is set to two fifths of the phonons' energy, so that a parabolic band's current would be carried at that energy.", "For the coupling and the range of masses, a band is taken as a parabola in each direction, which understates α and the polaron's mass where it flattens further out. Where it doesn't reach the phonons' energy, the parabola is fitted where it comes nearest to that, and is rough. In the coupling, a split-off band counts by its Boltzmann factor at 300 K, or is left out if it's over 0.04 eV away and flat in some direction. A polaron's mass is the conductivity mass times the factor that Feynman's whole solution gives for the ellipsoid that best fits its band.", "With so narrow a calculated gap, ε∞ and a light band's mass can be far off, and the polarons' values with them."]}, "run_times": {"this_property": ["r²SCAN DFPT Γ-point phonons, permittivity and Born charges with their ground state (8 atoms, 128 k-points, 128-point k-mesh for the field's response in a reduced basis): 2.0 min on 16 vCPUs (AMD EPYC).", "r²SCAN single point with band energies, 7 runs (8 atoms, 50 k-points): from 5 s (bands at 12 k-points) to 82 s (bands at 338 k-points) on 4 vCPUs, summing to 2.0 min.", "Together these used 40 vCPU-minutes."]}}